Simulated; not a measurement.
{"formula": "ZrNi4Pd", "space_group": "F-43m", "property": "magnetic moments under pressure", "method": {"name": "r²SCAN, from cells of slightly less and more volume with the shape and atoms relaxed, at 0 K", "program": "dft", "known_error": "In our tests of r²SCAN on three strongly magnetic metals, the net moment's fall with pressure was within 12% of the measured one in two of them, but three times too small in YFe₂, and in 29 crystals whose d ln m/d ln V was 1 or more, another meta-GGA found no magnetic order in half, and typically differed by a factor of two in the rest."}, "caution": "The crystal's structure or ground state is in some doubt; see the notes after the results.", "values": {"log_moment_slope_with_log_volume": 2.13, "hydrostatic_bulk_modulus_GPa": 200}, "structure": {"cell": {"a": 6.736}, "sites": [["Zr", "4a", 0, 0, 0], ["Ni", "16e", 0.6242, 0.6242, 0.6242], ["Pd", "4c", 0.25, 0.25, 0.25]], "relaxed_in": "r²SCAN", "starting_structure": "a calculated one from the Open Quantum Materials Database"}, "ground_state": {"method": "r²SCAN", "program": "dft", "energy_above_hull_meV_per_atom": 0, "magnetic_order": "ferromagnetic"}, "notes_on_the_results": {"notes": ["With 2% less and more volume (steps of 0.02 in ln V), and the shape and atoms relaxed, in the same magnetic order, the pressure changes by +4.19 and −3.82 GPa, which is a bulk modulus of 200 GPa.", "The integral of the spin density's size, which is 0.32 μB per atom, changes by −4.55% when squeezed and by +3.97% when stretched, so d ln m/d ln V is 2.13. The net moment changes by −0.036 and +0.027 μB per formula unit.", "The remaining notes are on the crystal's structure and ground state.", "DFT often gives a metal weak moments that the real one lacks, so this one's may not be real."]}, "run_times": {"this_property": ["r²SCAN relaxation in a fixed cell, 3 runs (6 atoms, 11×11×11 k-mesh, spin-polarised): from 13 s (3 steps) to 26 s (2 steps) on 16 vCPUs (Intel Xeon), summing to 55 s."]}}